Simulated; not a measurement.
{"material": "amorphous Hf₀.₆Zr₀.₄O₂ on GaN", "family": "amorphous insulators on GaN and silicon carbide", "design": {"channel": "GaN", "host": "Hf", "guest": "Zr", "share": 0.4, "nitrogen": 0}, "what": "one periodic stack of amorphous Hf₀.₆Zr₀.₄O₂ and GaN(0001), with two interfaces", "formula": "Ga120Hf21Zr14H18N120O79", "method": "Quenched from the melt with the learned potential PET-MAD, and partly relaxed in r²SCAN with the channel's inner planes held. The barriers use this stack's line-up, HSE06 edges for the channel, and dielectric-dependent PBE0 edges for the vibrating glass. The channel is two mirrored halves, whose backs are capped with hydrogen and face each other across a gap.", "check_against_measurements": {"summary": "Barriers for holes were compared with 18 photoemission values from three groups, mostly of simple oxides on GaN. A change of insulator within one group's values was 0.63 eV off, against 1.03 eV for predicting no change, but among the metal oxides alone it was hardly better than predicting no change. Barriers for electrons failed the same check (1.6 eV off, no better than no change), and oxynitrides, the interface's own dipole and the other properties are unchecked.", "properties": {"barrier for holes": {"bar": "missed, with an error in a change of 0.63 eV, where 0.5 was allowed and predicting no change gives 1.03", "least_change_taken_as_resolved": "0.65 eV"}}, "failed": {"barrier for electrons": "an error in a change of 1.63 eV, against a bar of 0.50 and 1.60 for predicting no change"}}, "known_limit": "Against 12 measured cases on GaN and SiC, ten of this method's conduction edges were within about 0.8 eV, as often high as low. MgO's was about 3 eV too low, and that of an oxide of Al and Ti 1.5 eV too high. So a change in the barrier for electrons between insulators was no better than predicting none.", "caveats": ["By our own rule, a cell is partly crystallised if its cations' strongest Bragg peak is over half a perfect crystal's. Glassy ones have 0.15 to 0.4 of it, and some lie between.", "The hybrid's gaps of these glasses can miss those of real films by about 2 eV either way. Silica's is 9.9 eV against a measured 8.9 (Afanas'ev and Stesmans, 2000), and MgO's barriers on GaN are 2.3 eV for holes and 0.1 for electrons, against a measured 1.2 and 2.8 (Supardan and colleagues, 2019)."], "against_photoemission": "This very pair wasn't compared. In the check's HfO₂ on GaN, the barrier for holes is 0.31 eV above the median of 2 series of measurements (whose values span 1.3 eV). This design may miss by another amount.", "quench_ps": 13.8, "partly_crystallised": false, "strongest_bragg_peak_of_the_cations": 0.338, "barriers_ev": {"electrons": 1.513, "holes": 1.131}, "r2scan_gap_at_one_k_point_ev": 2.364, "largest_force_left_ev_angstrom": 0.051, "structure_from_learned_potential": {"lattice_angstrom": [[9.567, 5.524, 0.0], [-9.567, 5.524, 0.0], [0.0, 0.0, 45.545]], "sites_fractional": [["Ga", 0.0018, 0.5001, 0.6168], ["Ga", 0.1667, 0.8336, 0.6174], ["Ga", 0.9974, 0.9988, 0.6168], ["Ga", 0.1648, 0.3336, 0.6148], ["Ga", 0.3301, 0.6659, 0.613], ["Ga", 0.3303, 0.1679, 0.6151], ["Ga", 0.4998, 0.5004, 0.6163], ["Ga", 0.6652, 0.8318, 0.6159], ["Ga", 0.4988, 1.0, 0.614], ["Ga", 0.6653, 0.3331, 0.616], ["Ga", 0.8331, 0.665, 0.6165], ["Ga", 0.8321, 0.1617, 0.6167], ["N", 0.1642, 0.6683, 0.6012], ["N", 0.3308, 0.9998, 0.6018], ["N", 0.1627, 0.1655, 0.6016], ["N", 0.3332, 0.4989, 0.6014], ["N", 0.4997, 0.8331, 0.6012], ["N", 0.4992, 0.3325, 0.6019], ["N", 0.6679, 0.6671, 0.602], ["N", 0.8318, 0.9969, 0.6017], ["N", 0.6669, 0.1671, 0.6022], ["N", 0.8334, 0.498, 0.6023], ["N", 0.9997, 0.8331, 0.603], ["N", 0.9963, 0.3311, 0.6022], ["Ga", 0.1657, 0.6671, 0.5588], ["Ga", 0.3323, 0.9995, 0.559], ["Ga", 0.1658, 0.1661, 0.559], ["Ga", 0.3338, 0.4995, 0.5587], ["Ga", 0.5006, 0.8334, 0.5585], ["Ga", 0.5, 0.3332, 0.5591], ["Ga", 0.6672, 0.667, 0.5593], ["Ga", 0.8332, 0.9997, 0.5591], ["Ga", 0.6673, 0.1673, 0.5592], ["Ga", 0.8336, 0.4997, 0.5594], ["Ga", 0.0002, 0.8335, 0.5597], ["Ga", 0.9992, 0.3331, 0.5593], ["N", 0.0, 0.5, 0.545], ["N", 0.1667, 0.8333, 0.545], ["N", 0.0, 0.0, 0.545], ["N", 0.1667, 0.3333, 0.545], ["N", 0.3333, 0.6667, 0.545], ["N", 0.3333, 0.1667, 0.545], ["N", 0.5, 0.5, 0.545], ["N", 0.6667, 0.8333, 0.545], ["N", 0.5, 0.0, 0.545], ["N", 0.6667, 0.3333, 0.545], ["N", 0.8333, 0.6667, 0.545], ["N", 0.8333, 0.1667, 0.545], ["Ga", 0.0, 0.5, 0.502], ["Ga", 0.1667, 0.8333, 0.502], ["Ga", 0.0, 0.0, 0.502], ["Ga", 0.1667, 0.3333, 0.502], ["Ga", 0.3333, 0.6667, 0.502], ["Ga", 0.3333, 0.1667, 0.502], ["Ga", 0.5, 0.5, 0.502], ["Ga", 0.6667, 0.8333, 0.502], ["Ga", 0.5, 0.0, 0.502], ["Ga", 0.6667, 0.3333, 0.502], ["Ga", 0.8333, 0.6667, 0.502], ["Ga", 0.8333, 0.1667, 0.502], ["N", 0.1667, 0.6667, 0.4879], ["N", 0.3333, 1.0, 0.4879], ["N", 0.1667, 0.1667, 0.4879], ["N", 0.3333, 0.5, 0.4879], ["N", 0.5, 0.8333, 0.4879], ["N", 0.5, 0.3333, 0.4879], ["N", 0.6667, 0.6667, 0.4879], ["N", 0.8333, 1.0, 0.4879], ["N", 0.6667, 0.1667, 0.4879], ["N", 0.8333, 0.5, 0.4879], ["N", 0.0, 0.8333, 0.4879], ["N", 1.0, 0.3333, 0.4879], ["Ga", 0.1667, 0.6667, 0.445], ["Ga", 0.3333, 1.0, 0.445], ["Ga", 0.1667, 0.1667, 0.445], ["Ga", 0.3333, 0.5, 0.445], ["Ga", 0.5, 0.8333, 0.445], ["Ga", 0.5, 0.3333, 0.445], ["Ga", 0.6667, 0.6667, 0.445], ["Ga", 0.8333, 1.0, 0.445], ["Ga", 0.6667, 0.1667, 0.445], ["Ga", 0.8333, 0.5, 0.445], ["Ga", 0.0, 0.8333, 0.445], ["Ga", 1.0, 0.3333, 0.445], ["N", 0.0, 0.5, 0.4309], ["N", 0.1667, 0.8333, 0.4309], ["N", 0.0, 0.0, 0.4309], ["N", 0.1667, 0.3333, 0.4309], ["N", 0.3333, 0.6667, 0.4309], ["N", 0.3333, 0.1667, 0.4309], ["N", 0.5, 0.5, 0.4309], ["N", 0.6667, 0.8333, 0.4309], ["N", 0.5, 0.0, 0.4309], ["N", 0.6667, 0.3333, 0.4309], ["N", 0.8333, 0.6667, 0.4309], ["N", 0.8333, 0.1667, 0.4309], ["Ga", 0.0, 0.5, 0.3879], ["Ga", 0.1667, 0.8333, 0.3879], ["Ga", 0.0, 0.0, 0.3879], ["Ga", 0.1667, 0.3333, 0.3879], ["Ga", 0.3333, 0.6667, 0.3879], ["Ga", 0.3333, 0.1667, 0.3879], ["Ga", 0.5, 0.5, 0.3879], ["Ga", 0.6667, 0.8333, 0.3879], ["Ga", 0.5, 0.0, 0.3879], ["Ga", 0.6667, 0.3333, 0.3879], ["Ga", 0.8333, 0.6667, 0.3879], ["Ga", 0.8333, 0.1667, 0.3879], ["N", 0.1667, 0.6667, 0.3739], ["N", 0.3333, 1.0, 0.3739], ["N", 0.1667, 0.1667, 0.3739], ["N", 0.3333, 0.5, 0.3739], ["N", 0.5, 0.8333, 0.3739], ["N", 0.5, 0.3333, 0.3739], ["N", 0.6667, 0.6667, 0.3739], ["N", 0.8333, 1.0, 0.3739], ["N", 0.6667, 0.1667, 0.3739], ["N", 0.8333, 0.5, 0.3739], ["N", 0.0, 0.8333, 0.3739], ["N", 1.0, 0.3333, 0.3739], ["H", 0.3333, 1.0, 0.3515], ["H", 0.1667, 0.1667, 0.3515], ["H", 0.3333, 0.5, 0.3515], ["H", 0.5, 0.8333, 0.3515], ["H", 0.6667, 0.6667, 0.3515], ["H", 0.6667, 0.1667, 0.3515], ["H", 0.8333, 0.5, 0.3515], ["H", 0.0, 0.8333, 0.3515], ["H", 1.0, 0.3333, 0.3515], ["Ga", 0.0032, 0.5044, 0.0001], ["Ga", 0.1687, 0.8394, 1.0], ["Ga", 0.0016, 0.0027, 0.9993], ["Ga", 0.1662, 0.3346, 0.0003], ["Ga", 0.3365, 0.6676, 0.0013], ["Ga", 0.3359, 0.1672, 0.9993], ["Ga", 0.5039, 0.4998, 0.9997], ["Ga", 0.6713, 0.8372, 0.0008], ["Ga", 0.501, 0.9978, 0.0016], ["Ga", 0.6675, 0.3329, 1.0], ["Ga", 0.8321, 0.6663, 0.9992], ["Ga", 0.8327, 0.1699, 0.0008], ["N", 0.1707, 0.6721, 0.0138], ["N", 0.3344, 0.0018, 0.0145], ["N", 0.1696, 0.1686, 0.0134], ["N", 0.3361, 0.4991, 0.0139], ["N", 0.5022, 0.8323, 0.0149], ["N", 0.5007, 0.3334, 0.0137], ["N", 0.6686, 0.6673, 0.0141], ["N", 0.8368, 0.0035, 0.0142], ["N", 0.6662, 0.168, 0.0148], ["N", 0.8344, 0.5004, 0.0134], ["N", 0.9974, 0.8339, 0.0135], ["N", 0.0009, 0.3379, 0.0145], ["Ga", 0.1672, 0.6677, 0.0569], ["Ga", 0.3333, 0.0003, 0.0571], ["Ga", 0.1674, 0.167, 0.0566], ["Ga", 0.3339, 0.4995, 0.0569], ["Ga", 0.5004, 0.8331, 0.0574], ["Ga", 0.5, 0.3332, 0.0568], ["Ga", 0.6671, 0.6666, 0.0569], ["Ga", 0.8342, 0.0005, 0.0569], ["Ga", 0.6667, 0.1669, 0.0572], ["Ga", 0.8335, 0.5001, 0.0566], ["Ga", 0.9993, 0.8333, 0.0566], ["Ga", 0.0002, 0.3341, 0.0571], ["N", 0.0, 0.5, 0.0711], ["N", 0.1667, 0.8333, 0.0711], ["N", 0.0, 0.0, 0.0711], ["N", 0.1667, 0.3333, 0.0711], ["N", 0.3333, 0.6667, 0.0711], ["N", 0.3333, 0.1667, 0.0711], ["N", 0.5, 0.5, 0.0711], ["N", 0.6667, 0.8333, 0.0711], ["N", 0.5, 0.0, 0.0711], ["N", 0.6667, 0.3333, 0.0711], ["N", 0.8333, 0.6667, 0.0711], ["N", 0.8333, 0.1667, 0.0711], ["Ga", 0.0, 0.5, 0.114], ["Ga", 0.1667, 0.8333, 0.114], ["Ga", 0.0, 0.0, 0.114], ["Ga", 0.1667, 0.3333, 0.114], ["Ga", 0.3333, 0.6667, 0.114], ["Ga", 0.3333, 0.1667, 0.114], ["Ga", 0.5, 0.5, 0.114], ["Ga", 0.6667, 0.8333, 0.114], ["Ga", 0.5, 0.0, 0.114], ["Ga", 0.6667, 0.3333, 0.114], ["Ga", 0.8333, 0.6667, 0.114], ["Ga", 0.8333, 0.1667, 0.114], ["N", 0.1667, 0.6667, 0.1281], ["N", 0.3333, 1.0, 0.1281], ["N", 0.1667, 0.1667, 0.1281], ["N", 0.3333, 0.5, 0.1281], ["N", 0.5, 0.8333, 0.1281], ["N", 0.5, 0.3333, 0.1281], ["N", 0.6667, 0.6667, 0.1281], ["N", 0.8333, 1.0, 0.1281], ["N", 0.6667, 0.1667, 0.1281], ["N", 0.8333, 0.5, 0.1281], ["N", 0.0, 0.8333, 0.1281], ["N", 1.0, 0.3333, 0.1281], ["Ga", 0.1667, 0.6667, 0.1711], ["Ga", 0.3333, 1.0, 0.1711], ["Ga", 0.1667, 0.1667, 0.1711], ["Ga", 0.3333, 0.5, 0.1711], ["Ga", 0.5, 0.8333, 0.1711], ["Ga", 0.5, 0.3333, 0.1711], ["Ga", 0.6667, 0.6667, 0.1711], ["Ga", 0.8333, 1.0, 0.1711], ["Ga", 0.6667, 0.1667, 0.1711], ["Ga", 0.8333, 0.5, 0.1711], ["Ga", 0.0, 0.8333, 0.1711], ["Ga", 1.0, 0.3333, 0.1711], ["N", 0.0, 0.5, 0.1851], ["N", 0.1667, 0.8333, 0.1851], ["N", 0.0, 0.0, 0.1851], ["N", 0.1667, 0.3333, 0.1851], ["N", 0.3333, 0.6667, 0.1851], ["N", 0.3333, 0.1667, 0.1851], ["N", 0.5, 0.5, 0.1851], ["N", 0.6667, 0.8333, 0.1851], ["N", 0.5, 0.0, 0.1851], ["N", 0.6667, 0.3333, 0.1851], ["N", 0.8333, 0.6667, 0.1851], ["N", 0.8333, 0.1667, 0.1851], ["Ga", 0.0, 0.5, 0.2281], ["Ga", 0.1667, 0.8333, 0.2281], ["Ga", 0.0, 0.0, 0.2281], ["Ga", 0.1667, 0.3333, 0.2281], ["Ga", 0.3333, 0.6667, 0.2281], ["Ga", 0.3333, 0.1667, 0.2281], ["Ga", 0.5, 0.5, 0.2281], ["Ga", 0.6667, 0.8333, 0.2281], ["Ga", 0.5, 0.0, 0.2281], ["Ga", 0.6667, 0.3333, 0.2281], ["Ga", 0.8333, 0.6667, 0.2281], ["Ga", 0.8333, 0.1667, 0.2281], ["N", 0.1667, 0.6667, 0.2422], ["N", 0.3333, 1.0, 0.2422], ["N", 0.1667, 0.1667, 0.2422], ["N", 0.3333, 0.5, 0.2422], ["N", 0.5, 0.8333, 0.2422], ["N", 0.5, 0.3333, 0.2422], ["N", 0.6667, 0.6667, 0.2422], ["N", 0.8333, 1.0, 0.2422], ["N", 0.6667, 0.1667, 0.2422], ["N", 0.8333, 0.5, 0.2422], ["N", 0.0, 0.8333, 0.2422], ["N", 1.0, 0.3333, 0.2422], ["H", 0.3333, 1.0, 0.2645], ["H", 0.1667, 0.1667, 0.2645], ["H", 0.3333, 0.5, 0.2645], ["H", 0.5, 0.8333, 0.2645], ["H", 0.6667, 0.6667, 0.2645], ["H", 0.6667, 0.1667, 0.2645], ["H", 0.8333, 0.5, 0.2645], ["H", 0.0, 0.8333, 0.2645], ["H", 1.0, 0.3333, 0.2645], ["O", 0.7907, 0.4993, 0.7649], ["Zr", 0.5111, 0.1372, 0.9368], ["Hf", 0.1448, 0.1785, 0.6822], ["O", 0.8302, 0.6422, 0.9576], ["Zr", 0.4976, 0.9864, 0.7417], ["O", 0.4423, 0.1458, 0.8428], ["O", 0.6484, 0.327, 0.9588], ["O", 0.9057, 0.5989, 0.8212], ["O", 0.6651, 0.3321, 0.658], ["O", 0.8951, 0.1092, 0.7936], ["O", 0.834, 0.0223, 0.9036], ["O", 0.6913, 0.1361, 0.756], ["O", 0.4878, 0.8088, 0.7539], ["O", 0.1056, 0.1112, 0.7597], ["O", 0.9877, 0.0117, 0.6575], ["O", 0.6273, 0.8849, 0.8055], ["Zr", 0.1674, 0.5017, 0.935], ["O", 0.2248, 0.7696, 0.8001], ["Hf", 0.4786, 0.6107, 0.8726], ["O", 0.1862, 0.0115, 0.8088], ["Zr", 0.7194, 0.0997, 0.803], ["O", 0.9778, 0.1152, 0.7072], ["O", 0.7451, 0.3906, 0.8515], ["Zr", 0.6666, 0.9575, 0.8821], ["Hf", 0.6658, 0.5002, 0.68], ["O", 0.6918, 0.1014, 0.8483], ["O", 0.3426, 0.644, 0.9601], ["Hf", 0.4087, 0.8079, 0.8144], ["Hf", 0.1477, 0.3305, 0.8764], ["O", 0.3445, 0.1539, 0.9579], ["O", 0.0255, 0.372, 0.759], ["Hf", 0.0629, 0.7918, 0.8112], ["O", 0.0188, 0.8096, 0.7147], ["O", 0.0228, 0.3372, 0.91], ["Zr", 0.4014, 0.4464, 0.8099], ["O", 0.4248, 0.6357, 0.8229], ["Hf", 0.825, 0.6786, 0.7388], ["O", 0.3424, 0.4121, 0.8539], ["Zr", 0.5207, 0.6799, 0.9389], ["O", 0.1653, 0.3389, 0.6555], ["Hf", 0.3907, 0.116, 0.8009], ["O", 0.3672, 0.4908, 0.7648], ["O", 0.147, 0.8579, 0.9602], ["O", 0.1423, 0.3403, 0.9602], ["Hf", 0.1657, 0.3176, 0.7548], ["O", 0.5737, 0.3116, 0.9038], ["Zr", 0.0445, 0.0927, 0.8125], ["O", 0.3343, 0.0222, 0.7573], ["Hf", 0.6005, 0.2111, 0.869], ["O", 0.1226, 0.5938, 0.7081], ["O", 0.2095, 0.2922, 0.7998], ["Zr", 0.6932, 0.1859, 0.6828], ["O", 0.2224, 0.0753, 0.7069], ["O", 0.7647, 0.3023, 0.7983], ["O", 0.6162, 0.5549, 0.8268], ["O", 0.3905, 0.8515, 0.8555], ["Hf", 0.8387, 0.3454, 0.7527], ["O", 0.9143, 0.8719, 0.8197], ["O", 0.34, 0.0302, 0.907], ["O", 0.5313, 0.5131, 0.9585], ["Zr", 0.9519, 0.5399, 0.8637], ["Hf", 0.2474, 0.8441, 0.8853], ["O", 0.6556, 0.7909, 0.8573], ["Hf", 0.1762, 0.04, 0.9305], ["O", 0.0211, 0.0302, 0.9583], ["O", 0.8332, 0.1727, 0.9611], ["O", 0.6463, 0.984, 0.7027], ["O", 0.9931, 0.7942, 0.7693], ["Hf", 0.1383, 0.9638, 0.7446], ["O", 0.3617, 0.8735, 0.7055], ["Zr", 0.5236, 0.6504, 0.7411], ["O", 0.1708, 0.8413, 0.6588], ["Hf", 0.8164, 0.9617, 0.6876], ["O", 0.0619, 0.4511, 0.8586], ["O", 0.6046, 0.0869, 0.902], ["O", 0.8382, 0.6449, 0.657], ["O", 0.5067, 0.7766, 0.9013], ["O", 0.7629, 0.8074, 0.7168], ["Hf", 0.0203, 0.6657, 0.6845], ["O", 0.8401, 0.5531, 0.7077], ["O", 0.0332, 0.545, 0.9593], ["O", 0.4153, 0.6432, 0.7033], ["Hf", 0.7084, 0.7647, 0.8154], ["O", 0.3065, 0.5154, 0.902], ["Hf", 0.0103, 0.6941, 0.9351], ["O", 0.6525, 0.8348, 0.6567], ["O", 0.8294, 0.3089, 0.7103], ["O", 0.0761, 0.8598, 0.9066], ["O", 0.4882, 0.9964, 0.655], ["O", 0.4945, 0.0107, 0.7956], ["Zr", 0.9599, 0.1561, 0.9347], ["O", 0.1476, 0.1812, 0.908], ["O", 0.6826, 0.688, 0.7723], ["O", 0.159, 0.6694, 0.9088], ["Zr", 0.2083, 0.5119, 0.6844], ["O", 0.4951, 0.325, 0.7948], ["O", 0.6081, 0.54, 0.7198], ["Zr", 0.6707, 0.4848, 0.9295], ["O", 0.4989, 0.9932, 0.9618], ["O", 0.809, 0.1333, 0.6567], ["Hf", 0.4806, 0.8192, 0.6792], ["O", 0.5242, 0.503, 0.6556], ["O", 0.8623, 0.5537, 0.9041], ["Hf", 0.7159, 0.4497, 0.8077], ["O", 0.5912, 0.5871, 0.904], ["O", 0.3289, 0.669, 0.6534], ["O", 0.0968, 0.7564, 0.8551], ["O", 0.3059, 0.1563, 0.6553], ["O", 0.5146, 0.1405, 0.7061], ["O", 0.0358, 0.5224, 0.6564], ["Hf", 0.338, 0.0198, 0.681], ["O", 0.2172, 0.3567, 0.7113], ["O", 0.0458, 0.1688, 0.8503], ["O", 0.6676, 0.8254, 0.9606]]}, "structure_after_r2scan": {"lattice_angstrom": [[9.567, 5.524, 0.0], [-9.567, 5.524, 0.0], [0.0, 0.0, 45.545]], "sites_fractional": [["Ga", 0.0015, 0.5006, 0.6168], ["Ga", 0.1664, 0.8342, 0.6174], ["Ga", 0.9972, 0.0002, 0.6169], ["Ga", 0.1646, 0.3344, 0.6151], ["Ga", 0.3297, 0.6664, 0.6131], ["Ga", 0.3299, 0.1687, 0.6153], ["Ga", 0.4996, 0.5012, 0.6162], ["Ga", 0.665, 0.8325, 0.616], ["Ga", 0.4984, 0.0011, 0.6141], ["Ga", 0.6652, 0.3344, 0.6161], ["Ga", 0.8332, 0.6664, 0.6163], ["Ga", 0.8317, 0.1628, 0.6169], ["N", 0.1642, 0.6691, 0.6013], ["N", 0.3306, 0.0007, 0.602], ["N", 0.1625, 0.1665, 0.6017], ["N", 0.3329, 0.4999, 0.6015], ["N", 0.4995, 0.8342, 0.6014], ["N", 0.4988, 0.3332, 0.602], ["N", 0.6677, 0.668, 0.602], ["N", 0.8313, 0.9981, 0.6019], ["N", 0.6668, 0.1684, 0.6023], ["N", 0.8333, 0.4992, 0.6024], ["N", 1.0, 0.8346, 0.6031], ["N", 0.9963, 0.3318, 0.6024], ["Ga", 0.1657, 0.6673, 0.5589], ["Ga", 0.3323, 0.9997, 0.5591], ["Ga", 0.1657, 0.1664, 0.5591], ["Ga", 0.3336, 0.4996, 0.5588], ["Ga", 0.5006, 0.8337, 0.5587], ["Ga", 0.5001, 0.3333, 0.5592], ["Ga", 0.6672, 0.6671, 0.5593], ["Ga", 0.8333, 0.9998, 0.5593], ["Ga", 0.6673, 0.1675, 0.5592], ["Ga", 0.8336, 0.4999, 0.5595], ["Ga", 0.0002, 0.8337, 0.5598], ["Ga", 0.9991, 0.3332, 0.5594], ["N", 0.0, 0.5, 0.545], ["N", 0.1667, 0.8333, 0.545], ["N", 0.0, 0.0, 0.545], ["N", 0.1667, 0.3333, 0.545], ["N", 0.3333, 0.6667, 0.545], ["N", 0.3333, 0.1667, 0.545], ["N", 0.5, 0.5, 0.545], ["N", 0.6667, 0.8333, 0.545], ["N", 0.5, 0.0, 0.545], ["N", 0.6667, 0.3333, 0.545], ["N", 0.8333, 0.6667, 0.545], ["N", 0.8333, 0.1667, 0.545], ["Ga", 0.0, 0.5, 0.502], ["Ga", 0.1667, 0.8333, 0.502], ["Ga", 0.0, 0.0, 0.502], ["Ga", 0.1667, 0.3333, 0.502], ["Ga", 0.3333, 0.6667, 0.502], ["Ga", 0.3333, 0.1667, 0.502], ["Ga", 0.5, 0.5, 0.502], ["Ga", 0.6667, 0.8333, 0.502], ["Ga", 0.5, 0.0, 0.502], ["Ga", 0.6667, 0.3333, 0.502], ["Ga", 0.8333, 0.6667, 0.502], ["Ga", 0.8333, 0.1667, 0.502], ["N", 0.1667, 0.6667, 0.4879], ["N", 0.3333, 1.0, 0.4879], ["N", 0.1667, 0.1667, 0.4879], ["N", 0.3333, 0.5, 0.4879], ["N", 0.5, 0.8333, 0.4879], ["N", 0.5, 0.3333, 0.4879], ["N", 0.6667, 0.6667, 0.4879], ["N", 0.8333, 1.0, 0.4879], ["N", 0.6667, 0.1667, 0.4879], ["N", 0.8333, 0.5, 0.4879], ["N", 0.0, 0.8333, 0.4879], ["N", 1.0, 0.3333, 0.4879], ["Ga", 0.1667, 0.6667, 0.445], ["Ga", 0.3333, 1.0, 0.445], ["Ga", 0.1667, 0.1667, 0.445], ["Ga", 0.3333, 0.5, 0.445], ["Ga", 0.5, 0.8333, 0.445], ["Ga", 0.5, 0.3333, 0.445], ["Ga", 0.6667, 0.6667, 0.445], ["Ga", 0.8333, 1.0, 0.445], ["Ga", 0.6667, 0.1667, 0.445], ["Ga", 0.8333, 0.5, 0.445], ["Ga", 0.0, 0.8333, 0.445], ["Ga", 1.0, 0.3333, 0.445], ["N", 0.0, 0.5, 0.4309], ["N", 0.1667, 0.8333, 0.4309], ["N", 0.0, 0.0, 0.4309], ["N", 0.1667, 0.3333, 0.4309], ["N", 0.3333, 0.6667, 0.4309], ["N", 0.3333, 0.1667, 0.4309], ["N", 0.5, 0.5, 0.4309], ["N", 0.6667, 0.8333, 0.4309], ["N", 0.5, 0.0, 0.4309], ["N", 0.6667, 0.3333, 0.4309], ["N", 0.8333, 0.6667, 0.4309], ["N", 0.8333, 0.1667, 0.4309], ["Ga", 0.0, 0.5, 0.3879], ["Ga", 0.1667, 0.8333, 0.3879], ["Ga", 0.0, 0.0, 0.3879], ["Ga", 0.1667, 0.3333, 0.3879], ["Ga", 0.3333, 0.6667, 0.3879], ["Ga", 0.3333, 0.1667, 0.3879], ["Ga", 0.5, 0.5, 0.3879], ["Ga", 0.6667, 0.8333, 0.3879], ["Ga", 0.5, 0.0, 0.3879], ["Ga", 0.6667, 0.3333, 0.3879], ["Ga", 0.8333, 0.6667, 0.3879], ["Ga", 0.8333, 0.1667, 0.3879], ["N", 0.1667, 0.6667, 0.3739], ["N", 0.3333, 1.0, 0.3739], ["N", 0.1667, 0.1667, 0.3739], ["N", 0.3333, 0.5, 0.3739], ["N", 0.5, 0.8333, 0.3739], ["N", 0.5, 0.3333, 0.3739], ["N", 0.6667, 0.6667, 0.3739], ["N", 0.8333, 1.0, 0.3739], ["N", 0.6667, 0.1667, 0.3739], ["N", 0.8333, 0.5, 0.3739], ["N", 0.0, 0.8333, 0.3739], ["N", 1.0, 0.3333, 0.3739], ["H", 0.3333, 1.0, 0.3515], ["H", 0.1667, 0.1667, 0.3515], ["H", 0.3333, 0.5, 0.3515], ["H", 0.5, 0.8333, 0.3515], ["H", 0.6667, 0.6667, 0.3515], ["H", 0.6667, 0.1667, 0.3515], ["H", 0.8333, 0.5, 0.3515], ["H", 0.0, 0.8333, 0.3515], ["H", 1.0, 0.3333, 0.3515], ["Ga", 0.0035, 0.5026, 1.0], ["Ga", 0.1684, 0.8375, 0.0001], ["Ga", 0.0019, 0.0009, 0.9992], ["Ga", 0.1662, 0.3329, 0.0002], ["Ga", 0.3365, 0.6658, 0.001], ["Ga", 0.3361, 0.1653, 0.9991], ["Ga", 0.5041, 0.4984, 0.9995], ["Ga", 0.6708, 0.8351, 0.0008], ["Ga", 0.5006, 0.9962, 0.0018], ["Ga", 0.6674, 0.3312, 0.9999], ["Ga", 0.8323, 0.6645, 0.9989], ["Ga", 0.833, 0.168, 0.0007], ["N", 0.1709, 0.6704, 0.0137], ["N", 0.3341, 0.0002, 0.0147], ["N", 0.1699, 0.167, 0.0133], ["N", 0.3364, 0.4977, 0.0139], ["N", 0.502, 0.8305, 0.0149], ["N", 0.5008, 0.3319, 0.0137], ["N", 0.669, 0.6656, 0.0141], ["N", 0.8369, 0.0017, 0.0141], ["N", 0.6666, 0.1665, 0.0147], ["N", 0.8346, 0.4991, 0.0133], ["N", 0.9973, 0.8322, 0.0135], ["N", 0.0011, 0.3364, 0.0145], ["Ga", 0.1674, 0.6675, 0.0568], ["Ga", 0.3332, 0.0002, 0.0571], ["Ga", 0.1673, 0.1667, 0.0565], ["Ga", 0.3339, 0.4994, 0.0568], ["Ga", 0.5003, 0.8329, 0.0574], ["Ga", 0.4998, 0.333, 0.0566], ["Ga", 0.6672, 0.6664, 0.0568], ["Ga", 0.8341, 0.0003, 0.0569], ["Ga", 0.6669, 0.1671, 0.0572], ["Ga", 0.8335, 0.4999, 0.0566], ["Ga", 0.999, 0.8331, 0.0565], ["Ga", 0.0001, 0.334, 0.057], ["N", 0.0, 0.5, 0.0711], ["N", 0.1667, 0.8333, 0.0711], ["N", 0.0, 0.0, 0.0711], ["N", 0.1667, 0.3333, 0.0711], ["N", 0.3333, 0.6667, 0.0711], ["N", 0.3333, 0.1667, 0.0711], ["N", 0.5, 0.5, 0.0711], ["N", 0.6667, 0.8333, 0.0711], ["N", 0.5, 0.0, 0.0711], ["N", 0.6667, 0.3333, 0.0711], ["N", 0.8333, 0.6667, 0.0711], ["N", 0.8333, 0.1667, 0.0711], ["Ga", 0.0, 0.5, 0.114], ["Ga", 0.1667, 0.8333, 0.114], ["Ga", 0.0, 0.0, 0.114], ["Ga", 0.1667, 0.3333, 0.114], ["Ga", 0.3333, 0.6667, 0.114], ["Ga", 0.3333, 0.1667, 0.114], ["Ga", 0.5, 0.5, 0.114], ["Ga", 0.6667, 0.8333, 0.114], ["Ga", 0.5, 0.0, 0.114], ["Ga", 0.6667, 0.3333, 0.114], ["Ga", 0.8333, 0.6667, 0.114], ["Ga", 0.8333, 0.1667, 0.114], ["N", 0.1667, 0.6667, 0.1281], ["N", 0.3333, 1.0, 0.1281], ["N", 0.1667, 0.1667, 0.1281], ["N", 0.3333, 0.5, 0.1281], ["N", 0.5, 0.8333, 0.1281], ["N", 0.5, 0.3333, 0.1281], ["N", 0.6667, 0.6667, 0.1281], ["N", 0.8333, 1.0, 0.1281], ["N", 0.6667, 0.1667, 0.1281], ["N", 0.8333, 0.5, 0.1281], ["N", 0.0, 0.8333, 0.1281], ["N", 1.0, 0.3333, 0.1281], ["Ga", 0.1667, 0.6667, 0.1711], ["Ga", 0.3333, 1.0, 0.1711], ["Ga", 0.1667, 0.1667, 0.1711], ["Ga", 0.3333, 0.5, 0.1711], ["Ga", 0.5, 0.8333, 0.1711], ["Ga", 0.5, 0.3333, 0.1711], ["Ga", 0.6667, 0.6667, 0.1711], ["Ga", 0.8333, 1.0, 0.1711], ["Ga", 0.6667, 0.1667, 0.1711], ["Ga", 0.8333, 0.5, 0.1711], ["Ga", 0.0, 0.8333, 0.1711], ["Ga", 1.0, 0.3333, 0.1711], ["N", 0.0, 0.5, 0.1851], ["N", 0.1667, 0.8333, 0.1851], ["N", 0.0, 0.0, 0.1851], ["N", 0.1667, 0.3333, 0.1851], ["N", 0.3333, 0.6667, 0.1851], ["N", 0.3333, 0.1667, 0.1851], ["N", 0.5, 0.5, 0.1851], ["N", 0.6667, 0.8333, 0.1851], ["N", 0.5, 0.0, 0.1851], ["N", 0.6667, 0.3333, 0.1851], ["N", 0.8333, 0.6667, 0.1851], ["N", 0.8333, 0.1667, 0.1851], ["Ga", 0.0, 0.5, 0.2281], ["Ga", 0.1667, 0.8333, 0.2281], ["Ga", 0.0, 0.0, 0.2281], ["Ga", 0.1667, 0.3333, 0.2281], ["Ga", 0.3333, 0.6667, 0.2281], ["Ga", 0.3333, 0.1667, 0.2281], ["Ga", 0.5, 0.5, 0.2281], ["Ga", 0.6667, 0.8333, 0.2281], ["Ga", 0.5, 0.0, 0.2281], ["Ga", 0.6667, 0.3333, 0.2281], ["Ga", 0.8333, 0.6667, 0.2281], ["Ga", 0.8333, 0.1667, 0.2281], ["N", 0.1667, 0.6667, 0.2422], ["N", 0.3333, 1.0, 0.2422], ["N", 0.1667, 0.1667, 0.2422], ["N", 0.3333, 0.5, 0.2422], ["N", 0.5, 0.8333, 0.2422], ["N", 0.5, 0.3333, 0.2422], ["N", 0.6667, 0.6667, 0.2422], ["N", 0.8333, 1.0, 0.2422], ["N", 0.6667, 0.1667, 0.2422], ["N", 0.8333, 0.5, 0.2422], ["N", 0.0, 0.8333, 0.2422], ["N", 1.0, 0.3333, 0.2422], ["H", 0.3333, 1.0, 0.2645], ["H", 0.1667, 0.1667, 0.2645], ["H", 0.3333, 0.5, 0.2645], ["H", 0.5, 0.8333, 0.2645], ["H", 0.6667, 0.6667, 0.2645], ["H", 0.6667, 0.1667, 0.2645], ["H", 0.8333, 0.5, 0.2645], ["H", 0.0, 0.8333, 0.2645], ["H", 1.0, 0.3333, 0.2645], ["O", 0.7881, 0.497, 0.765], ["Zr", 0.5127, 0.1331, 0.9366], ["Hf", 0.1453, 0.1799, 0.6826], ["O", 0.8315, 0.6386, 0.9576], ["Zr", 0.4954, 0.9838, 0.7418], ["O", 0.4385, 0.1341, 0.8436], ["O", 0.6484, 0.3231, 0.9589], ["O", 0.9067, 0.5927, 0.8209], ["O", 0.6646, 0.3347, 0.6582], ["O", 0.8906, 0.0982, 0.7939], ["O", 0.8318, 0.0156, 0.9041], ["O", 0.6895, 0.1336, 0.7562], ["O", 0.4832, 0.8057, 0.7554], ["O", 0.107, 0.1096, 0.7606], ["O", 0.9876, 0.0146, 0.6577], ["O", 0.6257, 0.8817, 0.8067], ["Zr", 0.1677, 0.4972, 0.9346], ["O", 0.223, 0.7668, 0.7997], ["Hf", 0.4795, 0.6071, 0.8722], ["O", 0.1855, 0.0073, 0.8102], ["Zr", 0.7182, 0.0958, 0.8028], ["O", 0.9787, 0.1157, 0.7079], ["O", 0.7431, 0.3864, 0.8514], ["Zr", 0.667, 0.953, 0.8815], ["Hf", 0.6657, 0.5041, 0.6797], ["O", 0.6929, 0.0994, 0.8482], ["O", 0.3432, 0.6393, 0.9601], ["Hf", 0.407, 0.8015, 0.8132], ["Hf", 0.1494, 0.3256, 0.8761], ["O", 0.3448, 0.1493, 0.958], ["O", 0.0214, 0.3668, 0.7599], ["Hf", 0.0612, 0.787, 0.8112], ["O", 0.0227, 0.8078, 0.715], ["O", 0.0249, 0.3318, 0.9099], ["Zr", 0.4002, 0.442, 0.8096], ["O", 0.4242, 0.6307, 0.8229], ["Hf", 0.8258, 0.6796, 0.7387], ["O", 0.3438, 0.4083, 0.8539], ["Zr", 0.5206, 0.6759, 0.9386], ["O", 0.1657, 0.3396, 0.6557], ["Hf", 0.3886, 0.1099, 0.8015], ["O", 0.3658, 0.4869, 0.7649], ["O", 0.1454, 0.8521, 0.9603], ["O", 0.1428, 0.3372, 0.9603], ["Hf", 0.1627, 0.3146, 0.755], ["O", 0.5746, 0.3062, 0.9039], ["Zr", 0.044, 0.0878, 0.8122], ["O", 0.3334, 0.0202, 0.7578], ["Hf", 0.6, 0.2055, 0.8689], ["O", 0.1238, 0.5954, 0.7083], ["O", 0.2055, 0.2918, 0.8002], ["Zr", 0.6904, 0.1867, 0.6827], ["O", 0.2219, 0.0758, 0.7073], ["O", 0.7666, 0.2998, 0.7983], ["O", 0.6184, 0.5538, 0.8257], ["O", 0.3896, 0.8425, 0.8549], ["Hf", 0.8363, 0.3431, 0.7526], ["O", 0.9142, 0.8666, 0.8203], ["O", 0.3402, 0.0233, 0.9074], ["O", 0.5323, 0.5103, 0.9586], ["Zr", 0.9511, 0.5349, 0.8634], ["Hf", 0.248, 0.839, 0.8848], ["O", 0.6565, 0.7853, 0.8573], ["Hf", 0.1773, 0.0355, 0.9302], ["O", 0.0232, 0.0273, 0.9583], ["O", 0.8348, 0.1679, 0.9611], ["O", 0.6452, 0.9841, 0.7032], ["O", 0.9916, 0.7945, 0.7695], ["Hf", 0.1387, 0.9627, 0.7447], ["O", 0.3606, 0.8738, 0.7057], ["Zr", 0.5197, 0.6472, 0.7413], ["O", 0.1712, 0.8411, 0.6589], ["Hf", 0.817, 0.9644, 0.6879], ["O", 0.0616, 0.4459, 0.8587], ["O", 0.6048, 0.0816, 0.9019], ["O", 0.838, 0.6487, 0.6569], ["O", 0.508, 0.7732, 0.9011], ["O", 0.7699, 0.8106, 0.7163], ["Hf", 0.0197, 0.6651, 0.6844], ["O", 0.8387, 0.5532, 0.7076], ["O", 0.0344, 0.541, 0.9594], ["O", 0.4153, 0.6466, 0.7036], ["Hf", 0.7093, 0.7631, 0.8149], ["O", 0.3077, 0.5118, 0.902], ["Hf", 0.0109, 0.6894, 0.9348], ["O", 0.6527, 0.8366, 0.6568], ["O", 0.8271, 0.308, 0.7103], ["O", 0.0767, 0.8545, 0.9065], ["O", 0.4886, 0.9993, 0.6552], ["O", 0.4938, 0.0071, 0.7961], ["Zr", 0.9606, 0.1512, 0.9344], ["O", 0.1487, 0.1767, 0.9079], ["O", 0.6825, 0.6912, 0.7716], ["O", 0.1609, 0.6656, 0.9087], ["Zr", 0.2083, 0.5127, 0.6845], ["O", 0.4925, 0.318, 0.7961], ["O", 0.6074, 0.543, 0.7196], ["Zr", 0.6709, 0.4803, 0.9291], ["O", 0.4983, 0.9902, 0.9622], ["O", 0.808, 0.1358, 0.6569], ["Hf", 0.4806, 0.8207, 0.6791], ["O", 0.5225, 0.5047, 0.6556], ["O", 0.8624, 0.5472, 0.9043], ["Hf", 0.7158, 0.4454, 0.8076], ["O", 0.5907, 0.582, 0.9038], ["O", 0.3288, 0.6708, 0.6536], ["O", 0.0958, 0.7512, 0.8551], ["O", 0.3053, 0.1565, 0.6555], ["O", 0.5128, 0.1405, 0.7065], ["O", 0.0341, 0.5214, 0.6565], ["Hf", 0.3368, 0.0205, 0.6812], ["O", 0.2159, 0.3573, 0.7117], ["O", 0.0465, 0.1637, 0.8503], ["O", 0.6653, 0.8199, 0.9609]]}, "definitions": "The barrier for holes is the channel's valence edge less the insulator's, and that for electrons is the insulator's conduction edge less the channel's. By our own rule, the glass's valence edge passes over one filled level for every 20 anions, which in oxides usually puts it 0.2 to 0.7 eV under the highest, and with nitrogen can put it further. Its conduction edge passes over up to as many empty levels that are spread over fewer than ten atoms.", "run_times": ["r²SCAN and HSE06 on the channel's crystal (4 atoms): 11 s on 16 vCPUs (Intel Xeon).", "melt, quench and vibrations of the glass with PET-MAD, 6 runs (99 atoms): 1,323 to 3,395 s each on 4 vCPUs (AMD EPYC, Intel Xeon).", "r²SCAN relaxation of the glass in the DFT code, 6 runs (99 atoms): 97 to 280 s each on 16 vCPUs (AMD EPYC, Intel Xeon).", "levels of the glass in the DFT code, once with HSE06 and twice with dielectric-dependent PBE0, 6 runs (99 atoms): 339 to 911 s each on 16 vCPUs (AMD EPYC, Intel Xeon).", "melt and quench of the insulator on the channel with PET-MAD, 10 runs (282 atoms): 814 to 1,412 s each on 16 vCPUs (AMD EPYC, Intel Xeon).", "r²SCAN relaxation of the stack in the DFT code, 10 runs (372 atoms): 387 to 1,200 s each on 16 vCPUs (AMD EPYC, Intel Xeon)."]}